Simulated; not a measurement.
{"formula": "InN", "space_group": "P6_3mc", "property": "a dopant's or impurity's charge states, levels and formation energy", "of": {"defect": "Ru on In's site"}, "series": ["Guests on In's site in InN (P6_3mc)", "Ru on In's site in different crystals"], "results": {"r²SCAN": {"method": {"name": "r²SCAN supercell at one k-point, searched from several starting structures in PBEsol, corrected for its size, and set against HSE06's band edges, with the energies of the states that are stable or nearly so from a larger supercell of 140 atoms at four k-points", "program": "VASP 6.6.1 for the supercells and the alignment of the band edges, and our DFT code for the host's permittivities, gap in HSE06 and competing phases, with our own scripts for the search, the relaxations and the size correction", "known_error": "As it's run here, against 33 measured levels of 4d and 5d metals on a site (21 in Si or Ge), this method was 0.18 eV off on average, or 14% of the gap (35% at worst), and mostly too high, where guessing mid-gap is 26% off. Any that it didn't find in the gap (5) count as at its edge. That passed our mark. For impurities of all sorts it missed our pass mark in Ge, since it lacked over a fifth of the levels and it often mistook the change from one guest to another: 29 levels were 24% of the gap off on average, and mostly too high. The tests of the method as it's run here weren't blind: the calculation, and our rules for which values count, were refined after results on those cases had been seen, though nothing was fitted to them. Formation energies were checked only for 8 interstitial 3d metals in Si, and were 0.43 eV (16%) from measured ones on average, and mostly too low.", "formation_energies": "They are VASP's, all lowered by 0.12 eV, which is our DFT code's difference from it on single points at a charge of +3, each with its own elements. That is because VASP's PAW files here are lighter."}, "values": {"host_band_gap_in_HSE06_eV": 0.68, "stable_charges": [3, 2, 1], "further_charges_may_be_stable": true, "transition_levels": [{"charges": "+3/+2", "above_valence_band_eV": 0.52, "below_conduction_band_eV": 0.16}, {"charges": "+2/+1", "above_valence_band_eV": null, "below_conduction_band_eV": null}], "formation_energy_with_fermi_level_at_valence_band_top_eV": {"+3": 0.58, "+2": 1.1, "+1": null}, "formation_energy_with_fermi_level_in_mid_gap_eV": null, "growth_for_these_energies": {"chemical_potentials_from_elements_at_0_K_eV": {"Ru": -0.97, "In": 0.0}, "in_equilibrium_with": ["elemental In", "solid RuIn₃ from the Materials Project"]}, "unpaired_electrons": {"+3": 2, "+2": 1}}, "bader_charges": {"method": "Bader's partition of r²SCAN's density in our DFT code, on VASP's structures and spins, in units of e. They are usually much smaller than formal charges.", "by_the_cell's_charge": {"+3": {"guest": 1.61, "atom_that_it_replaces": 1.55, "nearest_neighbours": [{"element": "N", "count": 4, "mean_charge": -1.27, "in_the_perfect_crystal": -1.55}]}, "+2": {"guest": 1.47, "atom_that_it_replaces": 1.55, "nearest_neighbours": [{"element": "N", "count": 4, "mean_charge": -1.31, "in_the_perfect_crystal": -1.55}]}}}, "second_code": {"method": "Our DFT code repeated the stable states in r²SCAN as single points on VASP's structures and spins, with its own PAW files and its own energies of the elements. It then searched each for a lower electronic state, with the spin free and the atoms held. The structures, the band edges, any change in a larger supercell and any hydrogen-like estimate are taken from the first calculation, so those aren't checked.", "levels_above_valence_band": {"(+3/+2)": {"VASP_eV": 0.52, "dft_eV": 0.57, "difference_as_percent_of_the_gap": 7.5}}, "search_by_charge": {"+3": "It found no state more than 0.05 eV lower.", "+2": "It found no state more than 0.05 eV lower."}}}, "HSE06": {"method": {"name": "HSE06 supercell at one k-point, with the atoms relaxed from where r²SCAN left them after a search in PBEsol, and corrected for its size, with r²SCAN's changes of energy in a larger supercell of 140 atoms at four k-points", "program": "Our DFT code, after the semilocal runs in VASP 6.6.1, with our own scripts for the search, the relaxations and the size correction", "known_error": "As it's run here, against 33 measured levels of 4d and 5d metals on a site (21 in Si or Ge), this method was 0.12 eV off on average, or 10% of the gap (32% at worst), and mostly too high, where guessing mid-gap is 26% off. Any that it didn't find in the gap (6) count as at its edge. That passed our mark. For impurities of all sorts it missed our pass mark in Ge, since it lacked over a fifth of the levels and it often mistook the change from one guest to another: 30 levels were 24% of the gap off on average, and mostly too high. The tests of the method as it's run here weren't blind: the calculation, and our rules for which values count, were refined after results on those cases had been seen, though nothing was fitted to them."}, "values": {"host_band_gap_eV": 0.68, "stable_charges": null, "transition_levels": [{"charges": "+3/+2", "above_valence_band_eV": 0.3, "below_conduction_band_eV": 0.37}, {"charges": "+2/+1", "above_valence_band_eV": null, "below_conduction_band_eV": null}, {"charges": "+1/0", "above_valence_band_eV": null, "below_conduction_band_eV": null}], "capture_of_a_carrier": {"check_of_the_relaxation_energy": {"method": "r²SCAN in VASP, on its own structures, corrected for each cell's size", "in_the_first_supercell_at_one_k_point_eV": 0.29, "in_140_atoms_with_four_k_points_eV": 0.27}, "charge_before": 3, "captures": "electron", "zero_phonon_line_eV": 0.37, "relaxation_energy_eV": 0.31, "mean_phonon_energy_meV": 74, "huang_rhys_factor": 4.2, "classical_barrier_to_nonradiative_capture_eV": 0.0, "emission_peak_if_radiative_eV": null, "emission_width_at_300_K_eV": null}}}, "DD-RSH-CAM": {"method": {"name": "DD-RSH-CAM supercell at one k-point, with the atoms relaxed from where r²SCAN left them after a search in PBEsol, and corrected for its size, with r²SCAN's changes of energy in a larger supercell of 140 atoms at four k-points", "program": "Our DFT code, after the semilocal runs in VASP 6.6.1, with our own scripts for the search, the relaxations and the size correction", "known_error": "As it's run here, against 31 measured levels of 4d and 5d metals on a site (21 in Si or Ge), this method was 0.17 eV off on average, or 13% of the gap (32% at worst), and mostly too high, where guessing mid-gap is 25% off. Any that it didn't find in the gap (6) count as at its edge. That passed our mark. It gave no value for 2 more. For impurities of all sorts it missed our pass mark in Ge, since it lacked over a fifth of the levels and it often mistook the change from one guest to another: 30 levels were 23% of the gap off on average, and mostly too high. The tests of the method as it's run here weren't blind: the calculation, and our rules for which values count, were refined after results on those cases had been seen, though nothing was fitted to them."}, "values": {"host_band_gap_eV": 0.68, "stable_charges": null, "transition_levels": [{"charges": "+3/+2", "above_valence_band_eV": 0.45, "below_conduction_band_eV": 0.23}, {"charges": "+2/+1", "above_valence_band_eV": null, "below_conduction_band_eV": null}, {"charges": "+1/0", "above_valence_band_eV": null, "below_conduction_band_eV": null}], "capture_of_a_carrier": {"check_of_the_relaxation_energy": {"method": "r²SCAN in VASP, on its own structures, corrected for each cell's size", "in_the_first_supercell_at_one_k_point_eV": 0.25, "in_140_atoms_with_four_k_points_eV": 0.27}, "charge_before": 2, "captures": "hole", "zero_phonon_line_eV": 0.45, "relaxation_energy_eV": 0.41, "mean_phonon_energy_meV": 72, "huang_rhys_factor": 5.7, "classical_barrier_to_nonradiative_capture_eV": 0.0, "emission_peak_if_radiative_eV": null, "emission_width_at_300_K_eV": null}}}}, "explaining_quantities": {"about": "These are for the first supercell, and the charges that came out stable, except those whose energy is only an estimate. Each functional relaxes from the last one's structure, and stops once it's predicted to gain under 8 meV more (16 in r²SCAN, after its first step), so distances may be a few hundredths of an Å off its own minimum, or still the last one's. One k-point can split bonds that should be equal, by as much as 6% for a soft centre in a narrow gap, and so a splitting of that size doesn't show a real distortion. A guest's move off its site may be false too. Orbitals are Kohn–Sham ones at the supercell's one k-point, which misses the band edges, and count from that functional's own valence-band top with no correction for the cell's charge, so they aren't transition levels. The nearest atoms needn't all be bonded.", "host_band_edges_on_r²SCAN's_structure_with_the_mean_potentials_aligned": {"r²SCAN": {"valence_band_top_eV": 0.0, "conduction_band_bottom_eV": 0.08}, "HSE06": {"valence_band_top_eV": -0.49, "conduction_band_bottom_eV": 0.19}}, "host_static_permittivity_in_HSE06_principal_values": [12.0, 12.0, 13.5], "r²SCAN": {"moments_and_shares": "within VASP's atomic spheres", "nearest_atoms_of_the_replaced_atom_Å": {"N": [2.16, 2.16, 2.16, 2.17]}, "by_charge": {"+3": {"nearest_atoms_Å": {"N": [1.89, 1.89, 1.89, 1.9]}, "guest_off_its_site_Å": 0.01, "largest_move_of_a_host_atom_Å": 0.29, "the_cell's_moment_μB": 2, "moment_on_the_guest_μB": 1.05, "highest_filled_orbital": {"eV": -0.18, "percent_on_the_guest": 22}, "lowest_empty_orbital": {"eV": 0.59, "percent_on_the_guest": 56}}, "+2": {"nearest_atoms_Å": {"N": [1.92, 1.93, 1.93, 1.93]}, "guest_off_its_site_Å": 0.03, "largest_move_of_a_host_atom_Å": 0.26, "the_cell's_moment_μB": 1, "moment_on_the_guest_μB": 0.59, "highest_filled_orbital": {"eV": 0.5, "percent_on_the_guest": 57}, "lowest_empty_orbital": {"eV": 0.87, "percent_on_the_guest": 59}}}}, "HSE06": {"moments_and_shares": "Hirshfeld's and Voronoi's, in our DFT code", "nearest_atoms_of_the_replaced_atom_Å": {"N": [2.16, 2.16, 2.16, 2.17]}, "by_charge": {"+3": {"is_settled": false, "nearest_atoms_Å": {"N": [1.87, 1.87, 1.87, 1.88]}, "guest_off_its_site_Å": 0.01, "largest_move_of_a_host_atom_Å": 0.32, "the_cell's_moment_μB": 2, "moment_on_the_guest_μB": 1.06, "highest_filled_orbital": {"eV": -0.26, "percent_on_the_guest": 4}, "lowest_empty_orbital": {"eV": 1.31, "percent_on_the_guest": 42}}, "+2": {"is_settled": false, "nearest_atoms_Å": {"N": [1.91, 1.92, 1.92, 1.92]}, "guest_off_its_site_Å": 0.03, "largest_move_of_a_host_atom_Å": 0.27, "the_cell's_moment_μB": 1, "moment_on_the_guest_μB": 0.6, "highest_filled_orbital": {"eV": 0.21, "percent_on_the_guest": 39}, "lowest_empty_orbital": {"eV": 1.64, "percent_on_the_guest": 45}}}}, "DD-RSH-CAM": {"moments_and_shares": "Hirshfeld's and Voronoi's, in our DFT code", "nearest_atoms_of_the_replaced_atom_Å": {"N": [2.16, 2.16, 2.16, 2.17]}, "by_charge": {"+3": {"is_settled": false, "nearest_atoms_Å": {"N": [1.86, 1.86, 1.86, 1.87]}, "guest_off_its_site_Å": 0.01, "largest_move_of_a_host_atom_Å": 0.32, "the_cell's_moment_μB": 2, "moment_on_the_guest_μB": 1.14, "highest_filled_orbital": {"eV": -0.29, "percent_on_the_guest": 0}, "lowest_empty_orbital": {"eV": 1.71, "percent_on_the_guest": 34}}, "+2": {"is_settled": false, "nearest_atoms_Å": {"N": [1.9, 1.91, 1.92, 1.92]}, "guest_off_its_site_Å": 0.03, "largest_move_of_a_host_atom_Å": 0.28, "the_cell's_moment_μB": 1, "moment_on_the_guest_μB": 0.65, "highest_filled_orbital": {"eV": 0.09, "percent_on_the_guest": 35}, "lowest_empty_orbital": {"eV": 1.91, "percent_on_the_guest": 6}}}}}, "structure": {"host": {"relaxed_in": "r²SCAN", "relaxed_by": "our DFT code", "cell": {"a": 3.547, "c": 5.722}, "sites": [["In", "2b", "1/3", "2/3", 0], ["N", "2b", "1/3", "2/3", 0.3794]], "starting_structure": "a measured one from the Crystallography Open Database"}, "defect_in_r²SCAN": {"supercell_vectors_Å": [[10.642, 0.0, 0.0], [5.321, 9.217, 0.0], [0.0, 0.0, 11.444]], "the_16_nearest_atoms_from_the_guest_by_charge_Å": {"+3": [["N", 0.0, 0.0, 1.89], ["N", 1.56, -0.88, -0.59], ["N", 0.01, 1.79, -0.6], ["N", -1.56, -0.9, -0.59], ["In", 0.0, 2.02, -2.91], ["In", -1.76, -1.02, -2.9], ["In", 1.76, -1.02, -2.91], ["In", 0.0, 2.11, 2.85], ["In", 1.83, -1.06, 2.85], ["In", -1.83, -1.06, 2.85], ["N", 0.0, -0.01, -3.57], ["In", -3.57, 0.05, 0.02], ["In", -1.75, -3.12, 0.02], ["In", -1.83, 3.09, 0.02], ["In", 1.84, 3.08, 0.02], ["In", 3.59, 0.05, 0.02]], "+2": [["N", -1.59, -0.92, -0.57], ["N", 1.61, -0.88, -0.6], ["N", 0.01, 0.01, 1.93], ["N", 0.04, 1.83, -0.6], ["In", -1.75, -1.02, -2.86], ["In", 0.01, 2.03, -2.86], ["In", 1.76, -1.01, -2.86], ["In", 1.81, -1.04, 2.85], ["In", 0.01, 2.08, 2.85], ["In", -1.79, -1.04, 2.86], ["In", -3.55, 0.05, 0.04], ["N", 0.0, 0.0, -3.55], ["In", -1.73, -3.1, 0.04], ["In", -1.78, 3.09, 0.03], ["In", 1.78, -3.09, 0.03], ["In", 1.83, 3.07, 0.05]]}}}, "notes": {"on all the methods": ["Charges from +3 to −3 were calculated, in a supercell of 72 atoms whose images lie 10.6 Å apart. There, at one mean-value k-point, away from Γ, VASP relaxed 41 defect structures with PBEsol, and then, with r²SCAN, the best at each charge that the defect held. A relaxation stops, often at its first step in the second functional, once it is predicted to gain under 4 meV more in the first or 8 meV in the second (16 after its first step), and that gain is counted. One that runs out of steps may have up to 50 meV left. The size correction (after Kumagai and Oba) uses a static permittivity of 12.0 to 13.5 by axis, from our DFT code's perturbation theory with HSE06. That permittivity may not be converged. Of the structures in PBEsol, 12 began from random distortions, at charges of +3, +2 and +1. Where PBEsol left other forms near the best there, the lowest few were relaxed in r²SCAN too. That stage found no clearly lower state that is counted.", "Only the nearest neighbours are listed, so longer bonds may be left out.", "Every value leaves out spin–orbit coupling.", "The host was relaxed with its symmetry kept. On a coarser k-mesh that both codes took, VASP's gap with the supercell's PAW files differs from our DFT code's in HSE06 by −0.010 eV (−1.4%), and in DD-RSH-CAM by +0.002 eV (+0.3%).", "DD-RSH-CAM's share of exact exchange comes from the electronic permittivity in HSE06, since r²SCAN nearly closes the gap, and wasn't made self-consistent. Fitted to the screening in the random-phase approximation on r²SCAN's bands, its inverse range is 1.35 Å⁻¹.", "The search can still miss a lower structure. In 91 settled defects of a random sample, twelve further random starting structures at each charge that they held lowered the least energy at some Fermi level by over 0.1 eV in 11, in r²SCAN's first supercell. The median of those falls was 0.4 eV (17% of the gap), and the largest 1.9 eV. Counting unstable charges too, 27 of 424 states fell by over 0.1 eV. This record's values include no such further random structures.", "To scale any error here, 0.1 eV is 15% of this crystal's gap in HSE06. The tests and other runs of ours that the methods' notes cite mostly used earlier builds of the programs."], "on r²SCAN": ["Aligned by the mean electrostatic potential, HSE06's valence-band top lies 0.49 eV below r²SCAN's, and its conduction-band bottom 0.11 eV above r²SCAN's, whose gap is 0.08 eV with the supercell's settings. Unless it is said below, a deep level stays put while those edges move, so its depth changes by that edge's shift.", "With r²SCAN, VASP also relaxed the states that are stable or nearly so in a larger supercell, of 140 atoms whose images lie 13.6 Å apart, and corrected them likewise. That changed their energies by −0.11 eV at +3, +0.02 eV at +2 and +0.01 eV at +1. In that cell they and the perfect crystal were last relaxed with four k-points in place of one, which by itself changed their energies by up to 0.02 eV. The results include those changes, while the structures and the relaxation that follows a capture are the first cell's. Any other charge takes the change of the nearest one that was repeated. Counting from the valence-band top, the first cell alone gave (+3/+2) at 0.40 eV; (+2/+1) not settled; (+1/0) not settled. A still larger cell might move (+3/+2) and the formation energy by up to as much again, either way.", "The level (+2/+1) isn't given: a further electron may well be held like the one before it, but this method can't show how deeply. It isn't known whether the defect can turn negative.", "At a charge of +2, with one unpaired electron and 66% of the atoms' spin on one Ru, it has 4 N at 1.93 Å, where In had 4 N at 2.16 Å. At a charge of +3, with two unpaired electrons and 61% of the atoms' spin on one Ru, it has 4 N at 1.89 Å, where In had 4 N at 2.16 Å.", "By these energies the crystal can't form from N₂ at 1000 K and 1 bar (−1.03 eV for N), so the growth that needs the least of that gas is taken, whether or not it is the best.", "At a charge of +2 the defect can capture a hole from the valence-band top, which frees 0.52 eV. The atoms then move, by 1.2 amu^½ Å in mass-weighted distance, and give 0.25 eV to phonons, so the emission peaks at 0.28 eV. Of that relaxation, 0.10 eV is the correction for the cell's size, mostly for the ions' polarisation beyond it. The motion and its forces are only those within the cell. By the forces that set off that motion, the phonons' mean energy is 68 meV, and so the Huang–Rhys factor is 3.6. That makes the band 0.31 eV wide at half its height in the cold, and 0.33 eV at 300 K. The two states' parabolas cross 0.08 eV up, which is the classical barrier to capture without light. Any error in HSE06's gap passes into these energies. Stiff modes rule the phonons' mean energy, so the Huang–Rhys factor is a lower bound. This isn't the light of a transition within Ru's own d or f shells, which wasn't calculated. By these energies so much of what the capture frees goes to phonons that it would hardly give light, so its peak and width are only for information. In our tests of an earlier version of this method in GaN, emission peaks were 0.15 to 0.9 eV too low, or 4 to 26% of its gap.", "Where Ru has a partly filled d or f shell, its levels are less sure, since r²SCAN misplaces such a shell. No sure result came of the search for a distortion that traps an electron at a charge of +1, so a lower state at a charge of 0 may have been missed.", "These further numbers aren't settled. By r²SCAN's own states, at +3, +2, +1, −1, −2 and −3, (+2/+1) lies 0.22 eV inside the conduction band.", "Whether a charge more negative than +1 is stable isn't known, since that turns on an energy that this method can't give.", "These numbers aren't settled, and are only for information. With the Fermi level at the valence-band top, the formation energy came out at 1.76 eV or less at a charge of +1, 2.43 eV or less at 0, 8.37 eV at −2 and 11.59 eV at −3. A bound isn't a run's energy, but that of the next charge with a weakly bound carrier added. In mid-gap the formation energy came out at 1.59 eV.", "The chemical potentials rest on energies at 0 K in r²SCAN, by our DFT code, of the elements, the host and any competing phases, each relaxed within its symmetry and searched for lower magnetic states in small cells. Those phases were picked from lists of known and predicted crystals by earlier calculations and learned potentials' estimates, so one may have been missed. Unmeasured cells that seem to be only the host with a little of the guest weren't counted.", "No charge more positive than +3 was calculated, though it may reach one, so a level may be missing, and the formation energy too high."], "on HSE06": ["Our DFT code then relaxed the perfect cell and five of the defect's structures in HSE06, on the same lattice. The perfect cell's atoms hardly moved. The valence-band top and the gap of 0.68 eV are HSE06's by our DFT code for the crystal's own cell, whose atoms were relaxed likewise, but on a k-mesh and with its symmetry kept. That hardly changed the gap.", "At each structure's end our DFT code searched for a lower electronic state, with the net spin free. The atoms were held in that search, so it can miss a state that is lower only once they have moved. For the states that count it found none more than 0.03 eV lower.", "With r²SCAN, VASP also relaxed the states that are stable or nearly so in a larger supercell, of 140 atoms whose images lie 13.6 Å apart, and corrected them likewise. That changed their energies by −0.11 eV at +3, +0.02 eV at +2 and +0.01 eV at +1. In that cell they and the perfect crystal were last relaxed with four k-points in place of one, which by itself changed their energies by up to 0.02 eV. HSE06 wasn't run in that cell, and its energies at those charges are given the same changes. A still larger cell might move a level by up to as much again, either way. Any other charge takes the change of the nearest one that was repeated.", "As the Fermi level rises through the gap, the defect's charge seems to go from +3 to +2, then +1, then 0. (+3/+2) lies 0.30 eV above the valence-band top and 0.37 eV below the conduction-band bottom. (+2/+1) isn't settled: at a charge of +1, a further electron may well be held like the one before it, but this method can't show by how much. (+1/0) isn't settled: at a charge of +1, a further electron may well be held like the one before it, but this method can't show by how much. It isn't known whether the defect can turn negative.", "Counting from the valence-band top, the study from r²SCAN's energies, in the same gap, has (+3/+2) at 0.52 eV; (+2/+1) not settled; (+1/0) not settled. Not all of that study's levels are settled.", "At a charge of +2, with one unpaired electron and 60% of the atoms' spin on one Ru, it has 4 N at 1.92 Å, where In had 4 N at 2.16 Å. At a charge of +3, with two unpaired electrons and 53% of the atoms' spin on one Ru, it has 4 N at 1.87 Å, where In had 4 N at 2.16 Å.", "In HSE06 some of the charge is in a band at a charge of −2 and −3, so those are left out.", "The defect's own relaxation in HSE06 gained 0.03 eV at +3, 0.01 eV at +2 and 0.01 eV at +1.", "At a charge of +3 the defect can capture an electron from the conduction-band bottom, which frees 0.37 eV. The atoms then move, by 1.3 amu^½ Å in mass-weighted distance, and give 0.31 eV to phonons, so the emission peaks at 0.06 eV. Of that relaxation, 0.08 eV is the correction for the cell's size, mostly for the ions' polarisation beyond it. The motion and its forces are only those within the cell. By the forces that set off that motion, the phonons' mean energy is 74 meV, and so the Huang–Rhys factor is 4.2. That makes the band 0.36 eV wide at half its height in the cold, and 0.38 eV at 300 K. The two states' parabolas cross 0.00 eV up, which is the classical barrier to capture without light. Any error in HSE06's gap passes into these energies. Stiff modes rule the phonons' mean energy, so the Huang–Rhys factor is a lower bound. This isn't the light of a transition within Ru's own d or f shells, which wasn't calculated. By these energies so much of what the capture frees goes to phonons that it would hardly give light, so its peak and width are only for information. This hybrid's light, as it's calculated here, wasn't checked against measurement.", "Where Ru has a partly filled d or f shell, its levels are less sure, since its starting structures and spins come from semilocal functionals, and a hybrid too can misplace such a shell. No sure result came of the search for a distortion that traps an electron at a charge of +1, so a lower state at a charge of 0 may have been missed.", "These further numbers aren't settled. By HSE06's own states, at +3, +2, +1, −2 and −3, (+2/+1) lies 0.01 eV inside the conduction band."], "on DD-RSH-CAM": ["Our DFT code then relaxed the perfect cell and five of the defect's structures in DD-RSH-CAM, on the same lattice. The perfect cell's atoms hardly moved. The valence-band top and the gap of 0.68 eV are DD-RSH-CAM's by our DFT code for the crystal's own cell, whose atoms were relaxed likewise, but on a k-mesh and with its symmetry kept. That hardly changed the gap. DD-RSH-CAM's share of exact exchange falls from 100% at short range to 14% at long range, which is the inverse of the crystal's electronic permittivity, and is half way between at 0.4 Å.", "At each structure's end our DFT code searched for a lower electronic state, with the net spin free. The atoms were held in that search, so it can miss a state that is lower only once they have moved. For the states that count it found none more than 0.03 eV lower.", "With r²SCAN, VASP also relaxed the states that are stable or nearly so in a larger supercell, of 140 atoms whose images lie 13.6 Å apart, and corrected them likewise. That changed their energies by −0.11 eV at +3, +0.02 eV at +2 and +0.01 eV at +1. In that cell they and the perfect crystal were last relaxed with four k-points in place of one, which by itself changed their energies by up to 0.02 eV. DD-RSH-CAM wasn't run in that cell, and its energies at those charges are given the same changes. A still larger cell might move a level by up to as much again, either way. Any other charge takes the change of the nearest one that was repeated.", "As the Fermi level rises through the gap, the defect's charge seems to go from +3 to +2, then +1, then 0. (+3/+2) lies 0.45 eV above the valence-band top and 0.23 eV below the conduction-band bottom. (+2/+1) isn't settled: at a charge of +1, a further electron may well be held like the one before it, but this method can't show by how much. (+1/0) isn't settled: at a charge of +1, a further electron may well be held like the one before it, but this method can't show by how much. It isn't known whether the defect can turn negative.", "Counting from the valence-band top, the study from r²SCAN's energies, in HSE06's gap of 0.7 eV, has (+3/+2) at 0.52 eV; (+2/+1) not settled; (+1/0) not settled. That puts (+3/+2) 0.15 eV below HSE06's conduction-band bottom. Not all of that study's levels are settled.", "At a charge of +2, with one unpaired electron and 63% of the atoms' spin on one Ru, it has 4 N at 1.91 Å, where In had 4 N at 2.16 Å. At a charge of +3, with two unpaired electrons and 57% of the atoms' spin on one Ru, it has 4 N at 1.87 Å, where In had 4 N at 2.16 Å.", "In DD-RSH-CAM some of the charge is in a band at a charge of −2 and −3, so those are left out.", "The defect's own relaxation in DD-RSH-CAM gained 0.05 eV at +3, 0.02 eV at +2 and 0.01 eV at +1.", "At a charge of +2 the defect can capture a hole from the valence-band top, which frees 0.45 eV. The atoms then move, by 1.3 amu^½ Å in mass-weighted distance, and give 0.41 eV to phonons, so the emission peaks at 0.04 eV. Of that relaxation, 0.13 eV is the correction for the cell's size, mostly for the ions' polarisation beyond it. The motion and its forces are only those within the cell. By the forces that set off that motion, the phonons' mean energy is 72 meV, and so the Huang–Rhys factor is 5.7. That makes the band 0.40 eV wide at half its height in the cold, and 0.43 eV at 300 K. The two states' parabolas cross 0.00 eV up, which is the classical barrier to capture without light. Any error in DD-RSH-CAM's gap passes into these energies. Stiff modes rule the phonons' mean energy, so the Huang–Rhys factor is a lower bound. This isn't the light of a transition within Ru's own d or f shells, which wasn't calculated. By these energies so much of what the capture frees goes to phonons that it would hardly give light, so its peak and width are only for information. This hybrid's light, as it's calculated here, wasn't checked against measurement.", "Where Ru has a partly filled d or f shell, its levels are less sure, since its starting structures and spins come from semilocal functionals, and a hybrid too can misplace such a shell. No sure result came of the search for a distortion that traps an electron at a charge of +1, so a lower state at a charge of 0 may have been missed.", "These further numbers aren't settled. By DD-RSH-CAM's own states, at +3, +2, +1, −2 and −3, (+2/+1) lies 0.10 eV inside the conduction band."]}, "run_times": ["HSE06 single point, with a search for lower states, in our DFT code, 2 runs (72 atoms): 283 to 853 s each on 8 vCPUs (AMD EPYC).", "HSE06 relaxation, with a search for lower states, in our DFT code, 6 runs (72 atoms): 118 to 2,622 s each on 8 vCPUs (AMD EPYC, Intel Xeon).", "HSE06 band edges of the host in our DFT code (4 atoms): 7 s on 16 vCPUs (AMD EPYC).", "HSE06 relaxation of the host's own cell in our DFT code (4 atoms): 11 s on 8 vCPUs (AMD EPYC).", "DD-RSH-CAM single point, with a search for lower states, in our DFT code, 2 runs (72 atoms): 389 to 986 s each on 8 vCPUs (AMD EPYC, Intel Xeon).", "DD-RSH-CAM relaxation, with a search for lower states, in our DFT code, 6 runs (72 atoms): 257 to 8,922 s each on 8 vCPUs (AMD EPYC, Intel Xeon).", "DD-RSH-CAM band edges of the host in our DFT code, 2 runs (4 atoms): 10 to 19 s each on 16 vCPUs (AMD EPYC, Intel Xeon).", "DD-RSH-CAM relaxation of the host's own cell in our DFT code (4 atoms): 12 s on 8 vCPUs (AMD EPYC).", "HSE06 single point of a reference in our DFT code, 2 runs (1 to 2 atoms): 24 to 31 s each on 8 vCPUs (AMD EPYC).", "r²SCAN single point, with a search for lower states, in our DFT code, 3 runs (72 atoms): 39 to 106 s each on 8 vCPUs (AMD EPYC).", "r²SCAN single point of a reference in our DFT code, 2 runs (1 to 2 atoms): 5 to 7 s each on 8 vCPUs (AMD EPYC)."]}